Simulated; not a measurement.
{"formula": "FeCo", "space_group": "Fd-3m", "property": "surface energy and work function", "of": {"face": "(1 1 0)", "termination": "FeCo, with FeCo at 2.00 Å beneath it as cut"}, "method": {"name": "r²SCAN on a slab", "program": "dft", "known_error": "In our r²SCAN tests on four faces of Fe and Ni, work functions were 0.25 to 1.0 eV too low, and Fe's mean surface energy matched measurement; other magnets' are untested."}, "notes": ["The slab was started in the crystal's magnetic order, and no other was tried at the face.", "The surface stress is rough: in our test on one face of a metal, it went from 0.8 to 1.9 N/m with the mesh and the thickness.", "The moments are sizes, for each element's outermost atoms, however deep those lie. Each is within a sphere whose radius is about 0.4 of its atom's shortest bond, so a change in that bond at the face changes the value by that alone.", "The cut breaks 52.9 Fe–Co (2.45 to 2.83 Å), 8.8 Co–Co (2.45 Å) and 8.8 Fe–Fe (2.45 Å) bonds per nm², for the two new faces together.", "The slab is bare and stoichiometric. A learned potential (PET-OMat) chose its cut and starting positions, from which r²SCAN relaxed it. A reconstruction may have been missed, and no other thickness was tried.", "The remaining notes are on the crystal's structure and ground state.", "r²SCAN puts the magnetic metals Cr, Fe and Co too low in energy beside many of their compounds, so one that has been made can seem unstable, most of all where that element is among its competing phases.", "r²SCAN can give a metal moments that are too large, or that the real one lacks, and can choose the wrong order."], "values": {"surface_energy_J_per_m2": 2.55, "work_function_eV": 4.85, "tensile_surface_stress_averaged_over_directions_N_per_m": 2.5, "outer_atoms_move_out_from_slab_middle_A": {"Fe": 0.04, "Co": -0.09}, "moment_within_spheres_of_topmost_atoms_μB": {"Fe": 3.04, "Co": 2.04}, "their_moment_within_spheres_in_the_crystal_μB": {"Fe": 2.86, "Co": 2.07}}, "structure": {"origin_choice": 2, "cell": {"a": 5.663}, "sites": [["Fe", "8a", 0.125, 0.125, 0.125], ["Co", "8b", 0.375, 0.375, 0.375]], "relaxed_in": "r²SCAN", "starting_structure": "an ordered model of a disordered alloy, made by putting other elements into a structure from the Materials Project or the Crystallography Open Database and relaxing it with the learned potential PET-OMat", "slab": {"atoms": 24, "thickness_A": 12.0, "surface_cell": {"a": 4.0, "b": 5.66, "gamma": 90.0}}}, "ground_state": {"method": "r²SCAN", "program": "dft", "energy_above_hull_meV_per_atom": 120, "magnetic_order": "ferromagnetic"}, "notes_on_the_results": {"notes": ["The remaining notes are on the crystal's structure and ground state.", "The crystal lies 120 meV per atom above another structure of this formula, a measured one (COD 9004229) in space group Pm-3m."]}, "run_times": {"this_property": ["The learned potential PET-OMat, first guess at the structure, which DFT may not use (4 atoms): 10 s on 4 vCPUs (AMD EPYC).", "The learned potential PET-OMat, screening and relaxations of candidate slabs, 3 runs (at most 96 atoms): from 29 s (1 face) to 59 s (7 faces) on 16 vCPUs (AMD EPYC), summing to 2.0 min.", "r²SCAN relaxation in a fixed cell, 3 runs (spin-polarised, cell with vacuum): from 11 s (16 atoms, 81 k-points, 5 steps) to 45 s (24 atoms, 63 k-points, 4 steps) on 16 vCPUs (AMD EPYC), summing to 92 s.", "r²SCAN single point, 3 runs (spin-polarised, cell with vacuum): from 21 s (16 atoms, 196 k-points) to 75 s (24 atoms, 140 k-points) on 16 vCPUs (AMD EPYC), summing to 2.3 min.", "r²SCAN single point, 3 runs (4 atoms, spin-polarised): from 72 s (3,920 k-points) to 2.5 min (4,620 k-points) on 4 vCPUs (AMD EPYC), summing to 5.1 min.", "Together these used 1.9 vCPU-hours.", "These runs were for 3 cuts of its faces together."]}}